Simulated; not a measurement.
{"formula": "Y2GeTaN5", "space_group": "Cmc2_1", "property": "electronic permittivity and Born charges", "method": {"name": "HSE06 perturbation theory, with the ions held, on the structure from r²SCAN", "program": "dft", "known_error": "In our tests of HSE06 on 19 crystals without moments, the electronic permittivity was typically 2% from the measured one, and at worst 35% too low."}, "notes": ["The indices and the reflectance, at normal incidence, hold well below the gap and above the vibrations, and the polarisability is by Clausius and Mossotti's relation. A single permittivity is a mean over directions, and the single index and the reflectance follow from the mean electronic permittivity. The principal indices are listed lowest first, and the birefringence is their spread.", "Tensors have x along a and y in the plane of a and b, and a Born tensor is that of the atom at its site's listed position, with a row for each direction of the field. An element's sites are numbered in the structure's order.", "The values leave out spin–orbit coupling."], "caution": "Some of these results are doubtful; see the notes after them.", "structure": {"cell": {"a": 3.16, "b": 13.604, "c": 10.119}, "sites": [["Y", "4a", 0, 0.1177, 0], ["Y", "4a", 0, 0.1297, 0.4322], ["Ge", "4a", 0, 0.4918, 0.2387], ["Ta", "4a", 0, 0.2249, 0.7072], ["N", "4a", 0, 0.0587, 0.6672], ["N", "4a", 0, 0.2854, 0.0694], ["N", "4a", 0, 0.2959, 0.342], ["N", "4a", 0, 0.3705, 0.7017], ["N", "4a", 0, 0.4998, 0.4209]], "relaxed_in": "r²SCAN", "starting_structure": "a calculated one from the Alexandria database"}, "values": {"electronic_permittivity": 7.71, "refractive_index": 2.78, "principal_refractive_indices": [2.648, 2.737, 2.936], "birefringence": 0.288, "reflectance_below_the_gap": 0.221, "electronic_polarisability_Å3_per_formula_unit": 17.9, "electronic_permittivity_tensor": [[8.62, 0, 0], [0, 7.49, 0], [0, 0, 7.01]], "born_charges_e": [{"site": "Y1", "mean": 3.82, "tensor": [[3.4, 0, 0], [0, 3.93, 0.51], [0, 0.18, 4.14]]}, {"site": "Y2", "mean": 3.79, "tensor": [[3.62, 0, 0], [0, 3.7, 0.12], [0, 0.39, 4.06]]}, {"site": "Ge", "mean": 3.55, "tensor": [[3.35, 0, 0], [0, 4.24, -0.08], [0, -0.1, 3.05]]}, {"site": "Ta", "mean": 6.64, "tensor": [[9.33, 0, 0], [0, 5.99, 0.21], [0, -0.17, 4.61]]}, {"site": "N1", "mean": -3.08, "tensor": [[-3.12, 0, 0], [0, -3.76, -0.03], [0, 0.1, -2.37]]}, {"site": "N2", "mean": -4.11, "tensor": [[-5.68, 0, 0], [0, -2.63, 0.57], [0, 0.18, -4.03]]}, {"site": "N3", "mean": -3.95, "tensor": [[-5.49, 0, 0], [0, -2.49, -0.32], [0, -0.23, -3.86]]}, {"site": "N4", "mean": -3.49, "tensor": [[-2.33, 0, 0], [0, -5.36, 0.09], [0, -0.29, -2.78]]}, {"site": "N5", "mean": -3.17, "tensor": [[-3.08, 0, 0], [0, -3.61, 0.32], [0, -0.23, -2.81]]}]}, "ground_state": {"method": "r²SCAN", "program": "dft", "energy_above_hull_meV_per_atom": 0, "magnetic_order": "none"}, "notes_on_the_results": {"notes": ["Where the gap without exact exchange is narrow or closed, as it is here, HSE06's electronic permittivity can be far off.", "The structure's stability wasn't tested in HSE06. In r²SCAN a vibration at Γ is imaginary, at 91i cm⁻¹.", "The remaining notes are on the crystal's structure and ground state.", "At its size, the gap in r²SCAN is typically 20 to 40% too narrow, by our tests, and can be under half the real one."]}, "run_times": {"this_property": ["HSE06 single point (18 atoms, 81 k-points): 44 s on 16 vCPUs (Intel Xeon).", "HSE06 DFPT permittivity and Born charges with their ground state (18 atoms, 81 k-points, further k-points of its own for the field's response): 9.5 min on 32 vCPUs (Intel Xeon).", "Together these used 5.3 vCPU-hours."]}}